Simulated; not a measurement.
{"formula": "HfTi2NiIr2Al3", "space_group": "Amm2", "property": "orbital make-up of the electronic states", "method": {"name": "r²SCAN, with Löwdin's projections of the states", "program": "our DFT code", "known_error": "In our tests on 61 crystals, our DFT code and VASP agreed within 0.05 eV on a centre and 1 point on a share nine times in ten, but another choice of orbitals often changes a share by 10 to 60% of itself, and typically moves a centre by 0.1 eV, or by 0.3 for an early metal's d and 0.7 for a metal's p."}, "notes": ["Our DFT code projects the states on free atoms' orbitals, made orthogonal by Löwdin's method, and our own script averages over energy, so counts and shares are approximate.", "A shell's centre is the mean energy of the middle 80% of its filled states, over all its element's atoms, and its marks are the means around their 10% and 90% points. Its count includes its share of the bonds, so a formally empty shell has one too.", "Energies are from the Fermi level, and states are counted down to −12 eV, or −17 for Hf 5d, Ti 3d and Al 3p. A shell may have gaps between its marks, so its centre is a mean and needn't be a level. Weight in a distant band can pull a mark far out, and the centre too.", "Densities of states are of both spins, and are converged to about 5%, except beside narrow peaks and in dips. Those at the Fermi level are averaged over about 0.1 eV, so beside a steep edge they take in its tail.", "The rest of the states lies in shells that aren't named, such as most elements' outer s, or in no orbital, as between the atoms. Most metals' empty p shells aren't projected on, so their neighbours' counts and shares take in part of that weight.", "These states are calculated without spin–orbit coupling, which would split Hf 5d and Ir 5d."], "structure": {"cell": {"a": 3.092, "b": 12.489, "c": 7.13}, "sites": [["Hf", "2a", 0, 0, 0], ["Ti", "4d", 0, 0.1958, 0.4095], ["Ni", "2a", 0, 0, 0.6094], ["Ir", "4e", 0.5, 0.1702, 0.1095], ["Al", "2b", 0.5, 0, 0.3525], ["Al", "4e", 0.5, 0.133, 0.733]], "relaxed_in": "r²SCAN", "starting_structure": "a calculated one from the Open Quantum Materials Database"}, "values": {"filled_shells": {"Hf 5d": {"electrons_per_atom": 3.1, "centre_eV": -3.03, "lower_mark_eV": -5.9, "upper_mark_eV": -0.6}, "Ti 3d": {"electrons_per_atom": 2.8, "centre_eV": -2.25, "lower_mark_eV": -5.0, "upper_mark_eV": -0.4}, "Ni 3d": {"electrons_per_atom": 8.9, "centre_eV": -2.36, "lower_mark_eV": -3.5, "upper_mark_eV": -1.1}, "Ir 5d": {"electrons_per_atom": 7.9, "centre_eV": -3.44, "lower_mark_eV": -5.0, "upper_mark_eV": -1.9}, "Al 3p": {"electrons_per_atom": 2.4, "centre_eV": -3.34, "lower_mark_eV": -6.8, "upper_mark_eV": -0.6}}, "states_at_the_fermi_level_per_eV_per_atom": 0.16, "mean_states_per_eV_per_atom_in_ranges_from_the_fermi_level": {"−1.5 to 0 eV": 0.62, "−0.3 to 0 eV": 0.48, "0 to 0.3 eV": 0.16, "0 to 1.5 eV": 0.68}, "shares_at_the_fermi_level_percent": {"Ti 3d": 31, "Al 3p": 26, "Ni 3d": 14, "Hf 5d": 12, "Ir 5d": 10, "the rest": 7}, "states_at_the_fermi_level_per_eV_per_atom_of_its_element": {"Hf 5d": 0.18, "Ti 3d": 0.22, "Ni 3d": 0.2, "Ir 5d": 0.069, "Al 3p": 0.12}}, "ground_state": {"method": "r²SCAN", "program": "our DFT code", "energy_above_hull_meV_per_atom": 31, "magnetic_order": "none"}, "notes_on_the_results": {"notes": ["Within 1.5 eV of the Fermi level the density of states, per eV and atom and averaged over about 0.1 eV, is highest (1.38) at +1.45 eV. Within 1.5 eV of the Fermi level it is lowest (0.15) at +0.05 eV."]}, "run_times": {"this_property": ["Our DFT code, r²SCAN single point with density of states (9 atoms, 396 k-points, 2,541-point k-mesh for the density of states): 45 s on 16 vCPUs (AMD EPYC)."]}}